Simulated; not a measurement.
{"material": "amorphous Nb₅₈Zr₁₈Te₂₄ oxide", "nominal_atomic_percent": {"Nb": 17.63, "O": 69.6, "Te": 7.29, "Zr": 5.47}, "how_its_cells_were_made": "The learned potential PET-MAD-S 1.6 cooled 6 melts of about 102 atoms (starting temperature 3300 to 3600 K) at 73 to 80 K/ps, with its pressure corrected to DFT's, to 45% of their starting temperature, and then to 300 K in a few ps. VASP, in r²SCAN+rVV10 without spin, then relaxed each glass's atoms and volume at 0 K. Springs kept the hot anions from pairing. So fast a quench leaves more disorder than a real glass has, and the composition may really crystallise or unmix.", "cell": "Number 6 of 6. One cell's values scatter about the glass's.", "atoms_in_the_cell": {"Nb": 18, "O": 71, "Te": 8, "Zr": 5}, "structure": {"method": "A learned potential's quench, last relaxed in r²SCAN+rVV10 by our DFT code.", "cubic_cell_side_angstrom": 11.471, "positions_angstrom": {"Nb": [[8.11, 3.98, 8.41], [5.85, 6.74, 8.9], [10.45, 1.23, 8.8], [9.33, 11.12, 4.16], [5.25, 5.5, 5.85], [4.28, 4.04, 9.22], [8.27, 6.84, 5.97], [10.92, 1.32, 1.03], [3.65, 7.1, 2.76], [2.7, 2.81, 5.55], [5.06, 5.53, 0.48], [5.27, 9.64, 7.21], [0.84, 11.21, 6.03], [3.2, 0.67, 8.69], [8.38, 3.94, 1.09], [8.85, 10.25, 7.65], [0.05, 5.76, 0.24], [2.62, 11.23, 0.07]], "O": [[4.56, 8.72, 3.13], [3.65, 1.9, 3.95], [10.44, 6.75, 10.04], [4.53, 2.21, 9.05], [7.51, 10.82, 3.21], [9.76, 0.36, 2.1], [7.06, 0.07, 0.36], [2.35, 1.26, 10.33], [1.28, 1.33, 5.34], [2.21, 10.08, 5.08], [6.69, 5.04, 1.26], [4.29, 3.93, 5.64], [10.21, 3.64, 5.62], [10.01, 9.69, 0.35], [5.77, 2.07, 2.01], [6.41, 2.1, 4.61], [1.92, 3.89, 3.92], [7.09, 8.75, 1.67], [4.23, 7.27, 0.89], [10.74, 11.42, 7.23], [1.92, 11.21, 7.67], [8.37, 3.56, 2.89], [5.72, 9.79, 5.44], [8.62, 10.4, 5.73], [10.83, 0.79, 10.53], [6.98, 4.96, 5.27], [3.21, 1.87, 6.99], [8.43, 4.9, 10.38], [4.49, 5.59, 7.67], [6.4, 6.94, 6.89], [3.54, 8.65, 6.97], [6.3, 4.44, 8.84], [9.72, 2.67, 0.51], [0.64, 2.03, 8.29], [9.31, 8.09, 6.84], [2.0, 9.3, 0.15], [3.9, 5.15, 2.11], [2.47, 4.16, 8.93], [11.32, 5.75, 7.33], [4.75, 11.29, 7.67], [1.37, 3.94, 6.42], [8.62, 5.39, 7.43], [9.75, 5.26, 1.02], [9.61, 9.35, 2.89], [11.02, 7.39, 1.31], [7.11, 9.73, 7.9], [9.98, 9.41, 8.89], [8.67, 0.44, 8.54], [4.38, 6.52, 4.59], [7.79, 2.84, 7.01], [0.56, 8.77, 6.63], [7.45, 7.65, 4.51], [5.15, 8.39, 8.87], [1.97, 7.52, 3.05], [1.7, 6.63, 11.17], [9.87, 3.07, 8.81], [1.07, 4.96, 1.66], [0.53, 2.45, 2.07], [4.33, 5.97, 10.05], [7.23, 2.75, 11.35], [6.4, 6.65, 10.84], [9.14, 1.41, 4.59], [1.28, 8.18, 9.09], [4.5, 3.83, 11.18], [0.23, 4.39, 10.45], [0.97, 0.07, 0.99], [11.12, 10.75, 4.57], [7.83, 7.25, 9.03], [3.56, 10.64, 9.89], [9.66, 6.07, 4.97], [3.96, 0.18, 1.19]], "Te": [[11.19, 9.17, 1.76], [2.18, 3.53, 2.13], [2.66, 8.03, 10.37], [8.46, 6.77, 10.75], [11.33, 5.1, 5.43], [2.17, 8.32, 5.74], [5.28, 1.06, 3.58], [5.86, 1.51, 0.14]], "Zr": [[6.45, 9.05, 3.57], [10.96, 7.78, 8.31], [8.17, 3.15, 4.94], [0.52, 3.99, 8.49], [8.25, 10.23, 1.29]]}}, "density": {"method": "The volume that VASP's r²SCAN+rVV10 gave after the learned potential's quench.", "known_error": "It was 4% from the measured density (root mean square) in 45 oxide glasses and dense films.", "g_per_cm3": 4.71}, "thermal_conductivity": {"method": "Calculated by the harmonic theory of Allen and Feldman, in r²SCAN+rVV10 without spin, by our plane-wave PAW DFT code. That relaxed the cell's atoms again at its volume, to 0.003 eV/Å, and found its force constants by perturbation theory, at 500 eV and Γ. They were interpolated to 4×4×4 wavevectors, with the long-ranged forces of the Born charges. A mode's diffusivity sums its couplings to the others by the heat flux, and we gave that sum's delta function a Gaussian's standard deviation of 1 meV, which is four spacings of the lower half of the modes. The modes have Bose–Einstein statistics, and the structure is frozen at every temperature. Anharmonicity, the long free paths of sound waves, any electrons' heat and a film's interfaces are left out.", "known_error": "It usually reads low, and it failed its check on films. For about 55 bulk oxide glasses at room temperature, it gave a median 0.8 of the measured value, and 0.65 to 1.1 for eight in ten. About a quarter of those were measured as diffusivities, which we multiplied by our own heat capacities. For 19 oxide and nitride films the median was 0.8 too, but that range was 0.5 to 1.6, and it predicted the changes between one laboratory's films no better than assuming none. In–Zn and In–Ga–Zn oxides read 0.45 to 0.75, and no oxide of Hf or Zr could be checked. Other temperatures are nearly unchecked, and the cold values can be much lower still, as Si₃N₄'s was at 100 K.", "at_300_k_w_per_m_k": 0.648, "along_x_y_and_z_at_300_k_w_per_m_k": [0.754, 0.599, 0.589], "by_temperature_w_per_m_k": {"100 K": 0.34, "150 K": 0.459, "200 K": 0.542, "250 K": 0.603, "300 K": 0.648, "400 K": 0.706, "500 K": 0.741, "600 K": 0.762}}, "dielectric_response": {"method": "Perturbation theory in r²SCAN+rVV10 by our DFT code, on a shifted 2×2×2 mesh, with the ions' part from the harmonic modes at Γ. One soft mode can dominate that part in a cell.", "known_error": "These weren't themselves checked against measurements. In 356 oxide cells both constants were a median 2% above those of a method in VASP, whose static constant erred by about 25% against measured oxides. That one was 1.6 to 1.8 times too high for five of nine films with much La or Zr, and only 0.4 to 0.6 of the four highest measured constants, those of Nb₂O₅, SrTa₂O₆, LaLuO₃ and a bismuth borate.", "electronic_dielectric_constant": 4.48, "static_dielectric_constant": 25.7, "mean_born_charges_e": {"Nb": 6.21, "O": -2.45, "Te": 4.31, "Zr": 5.6}}, "run_times": ["r²SCAN+rVV10 relaxation, perturbation theory with a field and Allen–Feldman sums in our DFT code (102 atoms): 632 s on 16 vCPUs (AMD EPYC)."]}